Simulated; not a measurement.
{"material": "amorphous Tb₀.₇Ba₀.₃O₀.₉₈N₀.₂₅ on 4H-SiC", "family": "amorphous insulators on GaN and silicon carbide", "design": {"channel": "4H-SiC", "host": "Tb", "guest": "Ba", "share": 0.3, "nitrogen": 0.2}, "what": "one periodic stack of amorphous Tb₀.₇Ba₀.₃O₀.₉₈N₀.₂₅ and 4H-SiC(0001), with two interfaces", "formula": "Ba12Tb28C120H24N12O48Si120", "method": "Quenched from the melt with the learned potential PET-MAD, and partly relaxed in r²SCAN (our DFT code) with the channel's inner planes held. The barriers use this stack's line-up, HSE06 edges for the channel, and dielectric-dependent PBE0 edges for the vibrating glass. The channel is two mirrored halves, whose backs are capped with hydrogen and face each other across a gap.", "check_against_measurements": {"summary": "Barriers for holes were compared with 18 photoemission values from three groups, mostly of simple oxides on GaN. A change of insulator within one group's values was 0.63 eV off, against 1.03 eV for predicting no change, but among the metal oxides alone it was hardly better than predicting no change. Barriers for electrons failed the same check (1.6 eV off, no better than no change), and oxynitrides, the interface's own dipole and the other properties are unchecked.", "properties": {"barrier for holes": {"bar": "missed, with an error in a change of 0.63 eV, where 0.5 was allowed and predicting no change gives 1.03", "least_change_taken_as_resolved": "0.65 eV"}}, "failed": {"barrier for electrons": "an error in a change of 1.63 eV, against a bar of 0.50 and 1.60 for predicting no change"}}, "caveats": ["The learned potential treated Tb as Y. DFT has Tb with its 4f shell in the core, so the edges leave out any 4f levels.", "By our own rule, a cell is partly crystallised if its cations' strongest Bragg peak is over half a perfect crystal's. Glassy ones have 0.15 to 0.4 of it, and some lie between.", "The hybrid's gaps of these glasses can miss those of real films by about 2 eV either way. Silica's is 9.9 eV against a measured 8.9 (Afanas'ev and Stesmans, 2000), and MgO's barriers on GaN are 2.3 eV for holes and 0.1 for electrons, against a measured 1.2 and 2.8 (Supardan and colleagues, 2019)."], "caution": "Some of these results are doubtful; see the notes after them.", "quench_ps": 13.8, "partly_crystallised": false, "strongest_bragg_peak_of_the_cations": 0.244, "barriers_ev": {"electrons": -0.718, "holes": 0.754}, "r2scan_gap_at_one_k_point_ev": 1.161, "largest_force_left_ev_angstrom": 0.375, "structure_from_learned_potential": {"lattice_angstrom": [[9.228, 5.328, 0.0], [-9.228, 5.328, 0.0], [0.0, 0.0, 48.831]], "sites_fractional": [["Si", 0.9996, 0.5003, 0.5617], ["Si", 0.1654, 0.8343, 0.5621], ["Si", 0.9942, 0.0011, 0.5638], ["Si", 0.1725, 0.3327, 0.5626], ["Si", 0.3317, 0.6673, 0.5621], ["Si", 0.3314, 0.1671, 0.5628], ["Si", 0.4995, 0.5028, 0.5501], ["Si", 0.6608, 0.8317, 0.562], ["Si", 0.5005, 0.0053, 0.5626], ["Si", 0.6678, 0.3408, 0.5605], ["Si", 0.8318, 0.6686, 0.562], ["Si", 0.8311, 0.1673, 0.5633], ["C", 0.1659, 0.667, 0.5486], ["C", 0.3331, 0.002, 0.5491], ["C", 0.1646, 0.1646, 0.5491], ["C", 0.3317, 0.5022, 0.5474], ["C", 0.4971, 0.8354, 0.549], ["C", 0.4976, 0.3335, 0.5474], ["C", 0.6675, 0.6697, 0.5474], ["C", 0.8286, 1.0, 0.5493], ["C", 0.6673, 0.1713, 0.5491], ["C", 0.8346, 0.5037, 0.548], ["C", 0.9982, 0.8357, 0.5493], ["C", 0.0018, 0.3325, 0.55], ["Si", 0.1665, 0.6671, 0.51], ["Si", 0.3328, 0.9999, 0.5103], ["Si", 0.1653, 0.1652, 0.5104], ["Si", 0.3314, 0.5003, 0.5085], ["Si", 0.4993, 0.8345, 0.5102], ["Si", 0.4993, 0.3317, 0.5085], ["Si", 0.6685, 0.6687, 0.5085], ["Si", 0.8327, 0.0006, 0.5105], ["Si", 0.6672, 0.1671, 0.5102], ["Si", 0.8344, 0.5009, 0.5097], ["Si", 0.0002, 0.8341, 0.5104], ["Si", 0.9998, 0.3323, 0.5106], ["C", 0.1667, 0.5, 0.4969], ["C", 0.3333, 0.8333, 0.4969], ["C", 0.1667, 1.0, 0.4969], ["C", 0.3333, 0.3333, 0.4969], ["C", 0.5, 0.6667, 0.4969], ["C", 0.5, 0.1667, 0.4969], ["C", 0.6667, 0.5, 0.4969], ["C", 0.8333, 0.8333, 0.4969], ["C", 0.6667, 1.0, 0.4969], ["C", 0.8333, 0.3333, 0.4969], ["C", 0.0, 0.6667, 0.4969], ["C", 0.0, 0.1667, 0.4969], ["Si", 0.1667, 0.5, 0.4581], ["Si", 0.3333, 0.8333, 0.4581], ["Si", 0.1667, 1.0, 0.4581], ["Si", 0.3333, 0.3333, 0.4581], ["Si", 0.5, 0.6667, 0.4581], ["Si", 0.5, 0.1667, 0.4581], ["Si", 0.6667, 0.5, 0.4581], ["Si", 0.8333, 0.8333, 0.4581], ["Si", 0.6667, 1.0, 0.4581], ["Si", 0.8333, 0.3333, 0.4581], ["Si", 0.0, 0.6667, 0.4581], ["Si", 0.0, 0.1667, 0.4581], ["C", 0.1667, 0.6667, 0.4452], ["C", 0.3333, 0.0, 0.4452], ["C", 0.1667, 0.1667, 0.4452], ["C", 0.3333, 0.5, 0.4452], ["C", 0.5, 0.8333, 0.4452], ["C", 0.5, 0.3333, 0.4452], ["C", 0.6667, 0.6667, 0.4452], ["C", 0.8333, 0.0, 0.4452], ["C", 0.6667, 0.1667, 0.4452], ["C", 0.8333, 0.5, 0.4452], ["C", 0.0, 0.8333, 0.4452], ["C", 0.0, 0.3333, 0.4452], ["Si", 0.1667, 0.6667, 0.4065], ["Si", 0.3333, 0.0, 0.4065], ["Si", 0.1667, 0.1667, 0.4065], ["Si", 0.3333, 0.5, 0.4065], ["Si", 0.5, 0.8333, 0.4065], ["Si", 0.5, 0.3333, 0.4065], ["Si", 0.6667, 0.6667, 0.4065], ["Si", 0.8333, 0.0, 0.4065], ["Si", 0.6667, 0.1667, 0.4065], ["Si", 0.8333, 0.5, 0.4065], ["Si", 0.0, 0.8333, 0.4065], ["Si", 0.0, 0.3333, 0.4065], ["C", 1.0, 0.5, 0.3937], ["C", 0.1667, 0.8333, 0.3937], ["C", 0.0, 0.0, 0.3937], ["C", 0.1667, 0.3333, 0.3937], ["C", 0.3333, 0.6667, 0.3937], ["C", 0.3333, 0.1667, 0.3937], ["C", 0.5, 0.5, 0.3937], ["C", 0.6667, 0.8333, 0.3937], ["C", 0.5, 1.0, 0.3937], ["C", 0.6667, 0.3333, 0.3937], ["C", 0.8333, 0.6667, 0.3937], ["C", 0.8333, 0.1667, 0.3937], ["Si", 1.0, 0.5, 0.355], ["Si", 0.1667, 0.8333, 0.355], ["Si", 0.0, 0.0, 0.355], ["Si", 0.1667, 0.3333, 0.355], ["Si", 0.3333, 0.6667, 0.355], ["Si", 0.3333, 0.1667, 0.355], ["Si", 0.5, 0.5, 0.355], ["Si", 0.6667, 0.8333, 0.355], ["Si", 0.5, 1.0, 0.355], ["Si", 0.6667, 0.3333, 0.355], ["Si", 0.8333, 0.6667, 0.355], ["Si", 0.8333, 0.1667, 0.355], ["C", 0.1667, 0.6667, 0.342], ["C", 0.3333, 0.0, 0.342], ["C", 0.1667, 0.1667, 0.342], ["C", 0.3333, 0.5, 0.342], ["C", 0.5, 0.8333, 0.342], ["C", 0.5, 0.3333, 0.342], ["C", 0.6667, 0.6667, 0.342], ["C", 0.8333, 0.0, 0.342], ["C", 0.6667, 0.1667, 0.342], ["C", 0.8333, 0.5, 0.342], ["C", 0.0, 0.8333, 0.342], ["C", 0.0, 0.3333, 0.342], ["H", 0.1667, 0.6667, 0.3201], ["H", 0.3333, 0.0, 0.3201], ["H", 0.1667, 0.1667, 0.3201], ["H", 0.3333, 0.5, 0.3201], ["H", 0.5, 0.8333, 0.3201], ["H", 0.5, 0.3333, 0.3201], ["H", 0.6667, 0.6667, 0.3201], ["H", 0.8333, 0.0, 0.3201], ["H", 0.6667, 0.1667, 0.3201], ["H", 0.8333, 0.5, 0.3201], ["H", 0.0, 0.8333, 0.3201], ["H", 0.0, 0.3333, 0.3201], ["Si", 0.9941, 0.4966, 0.9983], ["Si", 0.1661, 0.8364, 0.0001], ["Si", 0.0038, 0.0079, 0.0003], ["Si", 0.162, 0.3348, 0.0001], ["Si", 0.331, 0.6665, 0.9954], ["Si", 0.3322, 0.1733, 0.9999], ["Si", 0.515, 0.5029, 0.9996], ["Si", 0.6682, 0.8352, 0.9971], ["Si", 0.4958, 0.0031, 0.9973], ["Si", 0.6626, 0.3286, 0.0054], ["Si", 0.8376, 0.6759, 0.0004], ["Si", 0.8301, 0.1649, 0.9992], ["C", 0.1629, 0.6646, 0.0112], ["C", 0.3317, 0.0039, 0.0125], ["C", 0.1678, 0.1723, 0.0136], ["C", 0.3387, 0.5017, 0.0103], ["C", 0.4979, 0.8346, 0.0107], ["C", 0.4991, 0.333, 0.0144], ["C", 0.6707, 0.6716, 0.0132], ["C", 0.8332, 0.0015, 0.0126], ["C", 0.6644, 0.1634, 0.0133], ["C", 0.8314, 0.5024, 0.0124], ["C", 0.002, 0.8381, 0.0134], ["C", 0.9955, 0.3345, 0.013], ["Si", 0.1666, 0.666, 0.0505], ["Si", 0.333, 0.0003, 0.0511], ["Si", 0.1668, 0.1675, 0.0517], ["Si", 0.335, 0.5013, 0.0502], ["Si", 0.4992, 0.8332, 0.0499], ["Si", 0.4992, 0.333, 0.0525], ["Si", 0.6672, 0.6683, 0.0514], ["Si", 0.8329, 0.0001, 0.051], ["Si", 0.6659, 0.1649, 0.0519], ["Si", 0.8335, 0.5007, 0.0518], ["Si", 0.0002, 0.8344, 0.0517], ["Si", 0.9993, 0.3337, 0.0513], ["C", 0.1667, 0.5, 0.0643], ["C", 0.3333, 0.8333, 0.0643], ["C", 0.1667, 1.0, 0.0643], ["C", 0.3333, 0.3333, 0.0643], ["C", 0.5, 0.6667, 0.0643], ["C", 0.5, 0.1667, 0.0643], ["C", 0.6667, 0.5, 0.0643], ["C", 0.8333, 0.8333, 0.0643], ["C", 0.6667, 1.0, 0.0643], ["C", 0.8333, 0.3333, 0.0643], ["C", 0.0, 0.6667, 0.0643], ["C", 0.0, 0.1667, 0.0643], ["Si", 0.1667, 0.5, 0.1031], ["Si", 0.3333, 0.8333, 0.1031], ["Si", 0.1667, 1.0, 0.1031], ["Si", 0.3333, 0.3333, 0.1031], ["Si", 0.5, 0.6667, 0.1031], ["Si", 0.5, 0.1667, 0.1031], ["Si", 0.6667, 0.5, 0.1031], ["Si", 0.8333, 0.8333, 0.1031], ["Si", 0.6667, 1.0, 0.1031], ["Si", 0.8333, 0.3333, 0.1031], ["Si", 0.0, 0.6667, 0.1031], ["Si", 0.0, 0.1667, 0.1031], ["C", 0.1667, 0.6667, 0.116], ["C", 0.3333, 0.0, 0.116], ["C", 0.1667, 0.1667, 0.116], ["C", 0.3333, 0.5, 0.116], ["C", 0.5, 0.8333, 0.116], ["C", 0.5, 0.3333, 0.116], ["C", 0.6667, 0.6667, 0.116], ["C", 0.8333, 0.0, 0.116], ["C", 0.6667, 0.1667, 0.116], ["C", 0.8333, 0.5, 0.116], ["C", 0.0, 0.8333, 0.116], ["C", 0.0, 0.3333, 0.116], ["Si", 0.1667, 0.6667, 0.1547], ["Si", 0.3333, 0.0, 0.1547], ["Si", 0.1667, 0.1667, 0.1547], ["Si", 0.3333, 0.5, 0.1547], ["Si", 0.5, 0.8333, 0.1547], ["Si", 0.5, 0.3333, 0.1547], ["Si", 0.6667, 0.6667, 0.1547], ["Si", 0.8333, 0.0, 0.1547], ["Si", 0.6667, 0.1667, 0.1547], ["Si", 0.8333, 0.5, 0.1547], ["Si", 0.0, 0.8333, 0.1547], ["Si", 0.0, 0.3333, 0.1547], ["C", 1.0, 0.5, 0.1675], ["C", 0.1667, 0.8333, 0.1675], ["C", 0.0, 0.0, 0.1675], ["C", 0.1667, 0.3333, 0.1675], ["C", 0.3333, 0.6667, 0.1675], ["C", 0.3333, 0.1667, 0.1675], ["C", 0.5, 0.5, 0.1675], ["C", 0.6667, 0.8333, 0.1675], ["C", 0.5, 1.0, 0.1675], ["C", 0.6667, 0.3333, 0.1675], ["C", 0.8333, 0.6667, 0.1675], ["C", 0.8333, 0.1667, 0.1675], ["Si", 1.0, 0.5, 0.2062], ["Si", 0.1667, 0.8333, 0.2062], ["Si", 0.0, 0.0, 0.2062], ["Si", 0.1667, 0.3333, 0.2062], ["Si", 0.3333, 0.6667, 0.2062], ["Si", 0.3333, 0.1667, 0.2062], ["Si", 0.5, 0.5, 0.2062], ["Si", 0.6667, 0.8333, 0.2062], ["Si", 0.5, 1.0, 0.2062], ["Si", 0.6667, 0.3333, 0.2062], ["Si", 0.8333, 0.6667, 0.2062], ["Si", 0.8333, 0.1667, 0.2062], ["C", 0.1667, 0.6667, 0.2192], ["C", 0.3333, 0.0, 0.2192], ["C", 0.1667, 0.1667, 0.2192], ["C", 0.3333, 0.5, 0.2192], ["C", 0.5, 0.8333, 0.2192], ["C", 0.5, 0.3333, 0.2192], ["C", 0.6667, 0.6667, 0.2192], ["C", 0.8333, 0.0, 0.2192], ["C", 0.6667, 0.1667, 0.2192], ["C", 0.8333, 0.5, 0.2192], ["C", 0.0, 0.8333, 0.2192], ["C", 0.0, 0.3333, 0.2192], ["H", 0.1667, 0.6667, 0.2411], ["H", 0.3333, 0.0, 0.2411], ["H", 0.1667, 0.1667, 0.2411], ["H", 0.3333, 0.5, 0.2411], ["H", 0.5, 0.8333, 0.2411], ["H", 0.5, 0.3333, 0.2411], ["H", 0.6667, 0.6667, 0.2411], ["H", 0.8333, 0.0, 0.2411], ["H", 0.6667, 0.1667, 0.2411], ["H", 0.8333, 0.5, 0.2411], ["H", 0.0, 0.8333, 0.2411], ["H", 0.0, 0.3333, 0.2411], ["Tb", 0.7388, 0.4655, 0.9492], ["Tb", 0.6627, 0.3371, 0.7474], ["O", 0.8923, 0.9198, 0.6568], ["Tb", 0.2225, 0.7338, 0.8155], ["O", 0.4683, 0.337, 0.7314], ["Tb", 0.9776, 0.1184, 0.8792], ["Tb", 0.506, 0.8467, 0.9415], ["O", 0.7084, 0.3228, 0.8376], ["O", 0.8186, 0.1666, 0.9663], ["O", 0.4214, 0.5656, 0.8906], ["N", 0.0377, 0.651, 0.848], ["O", 0.2106, 0.3488, 0.5948], ["O", 0.8166, 0.6658, 0.5948], ["Tb", 0.9617, 0.6391, 0.6222], ["O", 0.9653, 0.4846, 0.9641], ["N", 0.048, 0.1414, 0.7981], ["Tb", 0.2016, 0.3444, 0.8172], ["N", 0.2395, 0.2532, 0.6802], ["Ba", 0.5587, 0.6651, 0.811], ["O", 0.166, 0.8293, 0.5954], ["Ba", 0.5817, 0.9196, 0.87], ["O", 0.5522, 0.8841, 0.6481], ["O", 0.0227, 0.9468, 0.8587], ["Tb", 0.7736, 0.9624, 0.6255], ["O", 0.1383, 0.3311, 0.9675], ["Ba", 0.4179, 0.9149, 0.749], ["O", 0.0976, 0.344, 0.8552], ["O", 0.4112, 0.346, 0.8201], ["O", 0.8259, 0.1932, 0.8934], ["O", 0.3774, 0.703, 0.8403], ["Tb", 0.3535, 0.8219, 0.6226], ["Tb", 0.8408, 0.5547, 0.8184], ["O", 0.7973, 0.4597, 0.6488], ["O", 0.3449, 0.9618, 0.7025], ["O", 0.7129, 0.6216, 0.8449], ["O", 0.2871, 0.6516, 0.7246], ["N", 0.4899, 0.0186, 0.9628], ["O", 0.3489, 0.1867, 0.5954], ["Tb", 0.1844, 0.8718, 0.8731], ["Ba", 0.8242, 0.1972, 0.802], ["O", 0.2026, 0.5253, 0.7948], ["Tb", 0.0996, 0.5294, 0.7565], ["O", 0.3438, 0.974, 0.8367], ["Ba", 0.3492, 0.4342, 0.938], ["Tb", 0.8721, 0.8658, 0.9409], ["O", 0.3396, 0.1956, 0.9668], ["O", 0.0611, 0.4863, 0.9073], ["Tb", 0.5663, 0.0351, 0.6798], ["Tb", 0.8554, 0.3897, 0.6865], ["O", 0.9936, 0.498, 0.595], ["Tb", 0.8464, 0.7272, 0.8816], ["Ba", 0.4863, 0.4472, 0.6146], ["N", 0.3164, 0.6621, 0.9605], ["Tb", 0.2534, 0.4427, 0.7052], ["N", 0.932, 0.5904, 0.7162], ["Ba", 0.1686, 0.0278, 0.6333], ["Ba", 0.1706, 0.1433, 0.7537], ["Tb", 0.1647, 0.7154, 0.6941], ["Tb", 0.8661, 0.4018, 0.8791], ["Ba", 0.0685, 0.3714, 0.631], ["O", 0.4952, 0.1555, 0.6549], ["Tb", 0.24, 0.5674, 0.8753], ["O", 0.5586, 0.4897, 0.9677], ["O", 0.7401, 0.947, 0.8254], ["O", 0.0187, 0.0189, 0.9675], ["O", 0.9809, 0.0056, 0.5968], ["O", 0.0346, 0.81, 0.9105], ["N", 0.1655, 0.7721, 0.7715], ["N", 0.7469, 0.4901, 0.9038], ["Tb", 0.3144, 0.02, 0.9419], ["O", 0.9551, 0.9025, 0.7275], ["O", 0.6487, 0.8087, 0.5946], ["Tb", 0.4056, 0.2019, 0.6944], ["O", 0.8532, 0.6785, 0.9666], ["O", 0.3293, 0.6543, 0.5952], ["O", 0.6573, 0.3575, 0.5933], ["O", 0.1025, 0.2041, 0.9131], ["Tb", 0.976, 0.2825, 0.9364], ["Tb", 0.6683, 0.2211, 0.6236], ["N", 0.6702, 0.2163, 0.712], ["O", 0.8212, 0.1655, 0.5973], ["O", 0.7941, 0.8872, 0.8979], ["O", 0.0907, 0.462, 0.6823], ["N", 0.326, 0.8432, 0.9058], ["O", 0.163, 0.8422, 0.9665], ["O", 0.8338, 0.7275, 0.7921], ["O", 0.1056, 0.3329, 0.7372], ["Ba", 0.5077, 0.4081, 0.8733], ["O", 0.5618, 0.164, 0.7796], ["Tb", 0.4832, 0.1866, 0.8184], ["Tb", 0.9298, 0.9293, 0.8178], ["Tb", 0.1353, 0.674, 0.9357], ["N", 0.1561, 0.7519, 0.6502], ["O", 0.5065, 0.0151, 0.5962], ["Tb", 0.9569, 0.7358, 0.7542], ["Ba", 0.8051, 0.7157, 0.6894], ["Ba", 0.958, 0.1083, 0.6948], ["N", 0.6774, 0.8281, 0.9628], ["O", 0.7957, 0.1732, 0.6567], ["O", 0.8667, 0.4637, 0.7765]]}, "structure_after_r2scan": {"lattice_angstrom": [[9.228, 5.328, 0.0], [-9.228, 5.328, 0.0], [0.0, 0.0, 48.831]], "sites_fractional": [["Si", 0.0002, 0.4986, 0.5614], ["Si", 0.1677, 0.8332, 0.5621], ["Si", 0.9972, 0.0, 0.5634], ["Si", 0.1741, 0.331, 0.5619], ["Si", 0.3323, 0.6654, 0.5619], ["Si", 0.3328, 0.1662, 0.5624], ["Si", 0.501, 0.5026, 0.5501], ["Si", 0.6619, 0.8313, 0.562], ["Si", 0.5028, 0.0051, 0.5628], ["Si", 0.6693, 0.3401, 0.5607], ["Si", 0.834, 0.6678, 0.5622], ["Si", 0.8341, 0.1661, 0.5629], ["C", 0.1666, 0.6658, 0.5487], ["C", 0.3349, 0.0011, 0.5492], ["C", 0.1659, 0.1633, 0.5487], ["C", 0.3331, 0.5014, 0.5472], ["C", 0.4981, 0.8347, 0.5492], ["C", 0.4992, 0.3335, 0.5475], ["C", 0.669, 0.6691, 0.5477], ["C", 0.8307, 0.9987, 0.5493], ["C", 0.669, 0.1707, 0.5493], ["C", 0.8356, 0.5027, 0.5481], ["C", 0.0004, 0.8347, 0.5495], ["C", 0.0035, 0.332, 0.5498], ["Si", 0.1667, 0.667, 0.5101], ["Si", 0.3329, 0.9996, 0.5104], ["Si", 0.1654, 0.1647, 0.5103], ["Si", 0.3318, 0.5002, 0.5084], ["Si", 0.4994, 0.8344, 0.5103], ["Si", 0.4994, 0.3318, 0.5085], ["Si", 0.6686, 0.6685, 0.5085], ["Si", 0.8329, 0.0002, 0.5105], ["Si", 0.6676, 0.1672, 0.5103], ["Si", 0.8346, 0.5007, 0.5098], ["Si", 0.0006, 0.8337, 0.5105], ["Si", 0.0002, 0.3322, 0.5105], ["C", 0.1667, 0.5, 0.4969], ["C", 0.3333, 0.8333, 0.4969], ["C", 0.1667, 1.0, 0.4969], ["C", 0.3333, 0.3333, 0.4969], ["C", 0.5, 0.6667, 0.4969], ["C", 0.5, 0.1667, 0.4969], ["C", 0.6667, 0.5, 0.4969], ["C", 0.8333, 0.8333, 0.4969], ["C", 0.6667, 1.0, 0.4969], ["C", 0.8333, 0.3333, 0.4969], ["C", 0.0, 0.6667, 0.4969], ["C", 0.0, 0.1667, 0.4969], ["Si", 0.1667, 0.5, 0.4581], ["Si", 0.3333, 0.8333, 0.4581], ["Si", 0.1667, 1.0, 0.4581], ["Si", 0.3333, 0.3333, 0.4581], ["Si", 0.5, 0.6667, 0.4581], ["Si", 0.5, 0.1667, 0.4581], ["Si", 0.6667, 0.5, 0.4581], ["Si", 0.8333, 0.8333, 0.4581], ["Si", 0.6667, 1.0, 0.4581], ["Si", 0.8333, 0.3333, 0.4581], ["Si", 0.0, 0.6667, 0.4581], ["Si", 0.0, 0.1667, 0.4581], ["C", 0.1667, 0.6667, 0.4452], ["C", 0.3333, 0.0, 0.4452], ["C", 0.1667, 0.1667, 0.4452], ["C", 0.3333, 0.5, 0.4452], ["C", 0.5, 0.8333, 0.4452], ["C", 0.5, 0.3333, 0.4452], ["C", 0.6667, 0.6667, 0.4452], ["C", 0.8333, 0.0, 0.4452], ["C", 0.6667, 0.1667, 0.4452], ["C", 0.8333, 0.5, 0.4452], ["C", 0.0, 0.8333, 0.4452], ["C", 0.0, 0.3333, 0.4452], ["Si", 0.1667, 0.6667, 0.4065], ["Si", 0.3333, 0.0, 0.4065], ["Si", 0.1667, 0.1667, 0.4065], ["Si", 0.3333, 0.5, 0.4065], ["Si", 0.5, 0.8333, 0.4065], ["Si", 0.5, 0.3333, 0.4065], ["Si", 0.6667, 0.6667, 0.4065], ["Si", 0.8333, 0.0, 0.4065], ["Si", 0.6667, 0.1667, 0.4065], ["Si", 0.8333, 0.5, 0.4065], ["Si", 0.0, 0.8333, 0.4065], ["Si", 0.0, 0.3333, 0.4065], ["C", 1.0, 0.5, 0.3937], ["C", 0.1667, 0.8333, 0.3937], ["C", 0.0, 0.0, 0.3937], ["C", 0.1667, 0.3333, 0.3937], ["C", 0.3333, 0.6667, 0.3937], ["C", 0.3333, 0.1667, 0.3937], ["C", 0.5, 0.5, 0.3937], ["C", 0.6667, 0.8333, 0.3937], ["C", 0.5, 1.0, 0.3937], ["C", 0.6667, 0.3333, 0.3937], ["C", 0.8333, 0.6667, 0.3937], ["C", 0.8333, 0.1667, 0.3937], ["Si", 1.0, 0.5, 0.355], ["Si", 0.1667, 0.8333, 0.355], ["Si", 0.0, 0.0, 0.355], ["Si", 0.1667, 0.3333, 0.355], ["Si", 0.3333, 0.6667, 0.355], ["Si", 0.3333, 0.1667, 0.355], ["Si", 0.5, 0.5, 0.355], ["Si", 0.6667, 0.8333, 0.355], ["Si", 0.5, 1.0, 0.355], ["Si", 0.6667, 0.3333, 0.355], ["Si", 0.8333, 0.6667, 0.355], ["Si", 0.8333, 0.1667, 0.355], ["C", 0.1667, 0.6667, 0.342], ["C", 0.3333, 0.0, 0.342], ["C", 0.1667, 0.1667, 0.342], ["C", 0.3333, 0.5, 0.342], ["C", 0.5, 0.8333, 0.342], ["C", 0.5, 0.3333, 0.342], ["C", 0.6667, 0.6667, 0.342], ["C", 0.8333, 0.0, 0.342], ["C", 0.6667, 0.1667, 0.342], ["C", 0.8333, 0.5, 0.342], ["C", 0.0, 0.8333, 0.342], ["C", 0.0, 0.3333, 0.342], ["H", 0.1667, 0.6667, 0.3201], ["H", 0.3333, 0.0, 0.3201], ["H", 0.1667, 0.1667, 0.3201], ["H", 0.3333, 0.5, 0.3201], ["H", 0.5, 0.8333, 0.3201], ["H", 0.5, 0.3333, 0.3201], ["H", 0.6667, 0.6667, 0.3201], ["H", 0.8333, 0.0, 0.3201], ["H", 0.6667, 0.1667, 0.3201], ["H", 0.8333, 0.5, 0.3201], ["H", 0.0, 0.8333, 0.3201], ["H", 0.0, 0.3333, 0.3201], ["Si", 0.999, 0.4974, 0.9992], ["Si", 0.1636, 0.8314, 0.0002], ["Si", 0.0024, 0.0037, 0.9999], ["Si", 0.1648, 0.3338, 0.0005], ["Si", 0.3333, 0.6681, 0.996], ["Si", 0.3301, 0.1728, 0.0012], ["Si", 0.5177, 0.4996, 0.9996], ["Si", 0.6655, 0.8354, 0.9969], ["Si", 0.4894, 0.0067, 0.9957], ["Si", 0.6622, 0.3294, 0.0093], ["Si", 0.8354, 0.6712, 0.0004], ["Si", 0.8312, 0.1679, 0.9989], ["C", 0.165, 0.6643, 0.0119], ["C", 0.3279, 0.0021, 0.0125], ["C", 0.1639, 0.1688, 0.014], ["C", 0.341, 0.5012, 0.0102], ["C", 0.498, 0.8379, 0.0102], ["C", 0.498, 0.3312, 0.0154], ["C", 0.6703, 0.6714, 0.0128], ["C", 0.833, 0.0018, 0.0116], ["C", 0.6628, 0.1631, 0.0125], ["C", 0.8319, 0.5002, 0.0126], ["C", 0.9998, 0.8349, 0.0132], ["C", 0.9976, 0.334, 0.0131], ["Si", 0.1672, 0.6659, 0.0508], ["Si", 0.3321, 0.9994, 0.0511], ["Si", 0.1654, 0.1663, 0.0518], ["Si", 0.3359, 0.5014, 0.0502], ["Si", 0.4991, 0.8342, 0.0497], ["Si", 0.4983, 0.3326, 0.0533], ["Si", 0.667, 0.6686, 0.0512], ["Si", 0.8335, 0.0002, 0.0506], ["Si", 0.6654, 0.1643, 0.0521], ["Si", 0.8339, 0.5007, 0.0524], ["Si", 0.9997, 0.8342, 0.0515], ["Si", 0.0, 0.3334, 0.0514], ["C", 0.1667, 0.5, 0.0643], ["C", 0.3333, 0.8333, 0.0643], ["C", 0.1667, 1.0, 0.0643], ["C", 0.3333, 0.3333, 0.0643], ["C", 0.5, 0.6667, 0.0643], ["C", 0.5, 0.1667, 0.0643], ["C", 0.6667, 0.5, 0.0643], ["C", 0.8333, 0.8333, 0.0643], ["C", 0.6667, 1.0, 0.0643], ["C", 0.8333, 0.3333, 0.0643], ["C", 0.0, 0.6667, 0.0643], ["C", 0.0, 0.1667, 0.0643], ["Si", 0.1667, 0.5, 0.1031], ["Si", 0.3333, 0.8333, 0.1031], ["Si", 0.1667, 1.0, 0.1031], ["Si", 0.3333, 0.3333, 0.1031], ["Si", 0.5, 0.6667, 0.1031], ["Si", 0.5, 0.1667, 0.1031], ["Si", 0.6667, 0.5, 0.1031], ["Si", 0.8333, 0.8333, 0.1031], ["Si", 0.6667, 1.0, 0.1031], ["Si", 0.8333, 0.3333, 0.1031], ["Si", 0.0, 0.6667, 0.1031], ["Si", 0.0, 0.1667, 0.1031], ["C", 0.1667, 0.6667, 0.116], ["C", 0.3333, 0.0, 0.116], ["C", 0.1667, 0.1667, 0.116], ["C", 0.3333, 0.5, 0.116], ["C", 0.5, 0.8333, 0.116], ["C", 0.5, 0.3333, 0.116], ["C", 0.6667, 0.6667, 0.116], ["C", 0.8333, 0.0, 0.116], ["C", 0.6667, 0.1667, 0.116], ["C", 0.8333, 0.5, 0.116], ["C", 0.0, 0.8333, 0.116], ["C", 0.0, 0.3333, 0.116], ["Si", 0.1667, 0.6667, 0.1547], ["Si", 0.3333, 0.0, 0.1547], ["Si", 0.1667, 0.1667, 0.1547], ["Si", 0.3333, 0.5, 0.1547], ["Si", 0.5, 0.8333, 0.1547], ["Si", 0.5, 0.3333, 0.1547], ["Si", 0.6667, 0.6667, 0.1547], ["Si", 0.8333, 0.0, 0.1547], ["Si", 0.6667, 0.1667, 0.1547], ["Si", 0.8333, 0.5, 0.1547], ["Si", 0.0, 0.8333, 0.1547], ["Si", 0.0, 0.3333, 0.1547], ["C", 1.0, 0.5, 0.1675], ["C", 0.1667, 0.8333, 0.1675], ["C", 0.0, 0.0, 0.1675], ["C", 0.1667, 0.3333, 0.1675], ["C", 0.3333, 0.6667, 0.1675], ["C", 0.3333, 0.1667, 0.1675], ["C", 0.5, 0.5, 0.1675], ["C", 0.6667, 0.8333, 0.1675], ["C", 0.5, 1.0, 0.1675], ["C", 0.6667, 0.3333, 0.1675], ["C", 0.8333, 0.6667, 0.1675], ["C", 0.8333, 0.1667, 0.1675], ["Si", 1.0, 0.5, 0.2062], ["Si", 0.1667, 0.8333, 0.2062], ["Si", 0.0, 0.0, 0.2062], ["Si", 0.1667, 0.3333, 0.2062], ["Si", 0.3333, 0.6667, 0.2062], ["Si", 0.3333, 0.1667, 0.2062], ["Si", 0.5, 0.5, 0.2062], ["Si", 0.6667, 0.8333, 0.2062], ["Si", 0.5, 1.0, 0.2062], ["Si", 0.6667, 0.3333, 0.2062], ["Si", 0.8333, 0.6667, 0.2062], ["Si", 0.8333, 0.1667, 0.2062], ["C", 0.1667, 0.6667, 0.2192], ["C", 0.3333, 0.0, 0.2192], ["C", 0.1667, 0.1667, 0.2192], ["C", 0.3333, 0.5, 0.2192], ["C", 0.5, 0.8333, 0.2192], ["C", 0.5, 0.3333, 0.2192], ["C", 0.6667, 0.6667, 0.2192], ["C", 0.8333, 0.0, 0.2192], ["C", 0.6667, 0.1667, 0.2192], ["C", 0.8333, 0.5, 0.2192], ["C", 0.0, 0.8333, 0.2192], ["C", 0.0, 0.3333, 0.2192], ["H", 0.1667, 0.6667, 0.2411], ["H", 0.3333, 0.0, 0.2411], ["H", 0.1667, 0.1667, 0.2411], ["H", 0.3333, 0.5, 0.2411], ["H", 0.5, 0.8333, 0.2411], ["H", 0.5, 0.3333, 0.2411], ["H", 0.6667, 0.6667, 0.2411], ["H", 0.8333, 0.0, 0.2411], ["H", 0.6667, 0.1667, 0.2411], ["H", 0.8333, 0.5, 0.2411], ["H", 0.0, 0.8333, 0.2411], ["H", 0.0, 0.3333, 0.2411], ["Tb", 0.7557, 0.4419, 0.95], ["Tb", 0.7004, 0.3206, 0.7462], ["O", 0.9095, 0.9049, 0.6566], ["Tb", 0.261, 0.7093, 0.815], ["O", 0.508, 0.3268, 0.7283], ["Tb", 0.0135, 0.0921, 0.8797], ["Tb", 0.4998, 0.862, 0.9407], ["O", 0.7498, 0.3044, 0.8375], ["O", 0.8205, 0.1788, 0.966], ["O", 0.4497, 0.5265, 0.8892], ["N", 0.0822, 0.6393, 0.8488], ["O", 0.2151, 0.3441, 0.594], ["O", 0.8213, 0.6654, 0.5952], ["Tb", 0.9755, 0.6433, 0.6218], ["O", 0.9748, 0.4878, 0.9653], ["N", 0.0871, 0.1277, 0.7994], ["Tb", 0.2319, 0.3309, 0.8203], ["N", 0.2626, 0.2352, 0.6788], ["Ba", 0.5995, 0.633, 0.8104], ["O", 0.1707, 0.8261, 0.5956], ["Ba", 0.6183, 0.8831, 0.8685], ["O", 0.5654, 0.8616, 0.6491], ["O", 0.064, 0.9325, 0.8579], ["Tb", 0.7924, 0.9591, 0.6251], ["O", 0.1481, 0.3293, 0.9677], ["Ba", 0.4534, 0.8964, 0.7492], ["O", 0.103, 0.3173, 0.8566], ["O", 0.4448, 0.3281, 0.8218], ["O", 0.855, 0.1607, 0.8947], ["O", 0.41, 0.6614, 0.8383], ["Tb", 0.3722, 0.8213, 0.6227], ["Tb", 0.8861, 0.5359, 0.8181], ["O", 0.8223, 0.4525, 0.65], ["O", 0.381, 0.9489, 0.7038], ["O", 0.76, 0.603, 0.8455], ["O", 0.3276, 0.6383, 0.7249], ["N", 0.4685, 0.0263, 0.9614], ["O", 0.3533, 0.1861, 0.5951], ["Tb", 0.2355, 0.8607, 0.8715], ["Ba", 0.8625, 0.1771, 0.7999], ["O", 0.2069, 0.4891, 0.7955], ["Tb", 0.1261, 0.5078, 0.7553], ["O", 0.395, 0.9544, 0.8361], ["Ba", 0.3718, 0.4555, 0.9396], ["Tb", 0.8473, 0.8344, 0.9414], ["O", 0.3313, 0.2037, 0.9687], ["O", 0.0921, 0.4537, 0.9097], ["Tb", 0.602, 0.0241, 0.68], ["Tb", 0.8946, 0.3782, 0.6862], ["O", 0.9923, 0.4933, 0.5949], ["Tb", 0.9, 0.7117, 0.8818], ["Ba", 0.4903, 0.4475, 0.6126], ["N", 0.3232, 0.6684, 0.9611], ["Tb", 0.2953, 0.4327, 0.7043], ["N", 0.9711, 0.5739, 0.717], ["Ba", 0.1824, 0.0273, 0.6322], ["Ba", 0.2182, 0.1386, 0.7552], ["Tb", 0.2007, 0.7031, 0.6939], ["Tb", 0.9118, 0.3723, 0.8785], ["Ba", 0.0853, 0.3792, 0.6294], ["O", 0.5224, 0.1405, 0.6558], ["Tb", 0.2787, 0.5598, 0.8772], ["O", 0.5699, 0.4776, 0.9686], ["O", 0.7726, 0.9195, 0.8233], ["O", 0.0163, 0.0047, 0.966], ["O", 0.9882, 0.0039, 0.5967], ["O", 0.0974, 0.8264, 0.9104], ["N", 0.1995, 0.7502, 0.7719], ["N", 0.8048, 0.4865, 0.9059], ["Tb", 0.2394, 0.0208, 0.9429], ["O", 0.0045, 0.8995, 0.7283], ["O", 0.6492, 0.8094, 0.5947], ["Tb", 0.4225, 0.1779, 0.6931], ["O", 0.8479, 0.6644, 0.9666], ["O", 0.3279, 0.6476, 0.5951], ["O", 0.6591, 0.3567, 0.5936], ["O", 0.1356, 0.1599, 0.9156], ["Tb", 0.9912, 0.2444, 0.9364], ["Tb", 0.69, 0.226, 0.6231], ["N", 0.7296, 0.1964, 0.714], ["O", 0.8296, 0.163, 0.5968], ["O", 0.8249, 0.8594, 0.896], ["O", 0.1327, 0.4576, 0.6819], ["N", 0.3494, 0.7825, 0.9], ["O", 0.1515, 0.8256, 0.9668], ["O", 0.8686, 0.7028, 0.7916], ["O", 0.1468, 0.3173, 0.7361], ["Ba", 0.5581, 0.392, 0.8743], ["O", 0.5875, 0.1502, 0.7783], ["Tb", 0.5247, 0.1728, 0.8185], ["Tb", 0.9667, 0.9087, 0.8171], ["Tb", 0.1415, 0.658, 0.9348], ["N", 0.1716, 0.7447, 0.6508], ["O", 0.5125, 0.0158, 0.5965], ["Tb", 0.9963, 0.7244, 0.7537], ["Ba", 0.8466, 0.7011, 0.6879], ["Ba", 0.9882, 0.0963, 0.6961], ["N", 0.6711, 0.8303, 0.9621], ["O", 0.8183, 0.1611, 0.6552], ["O", 0.8988, 0.4359, 0.7764]]}, "definitions": "The barrier for holes is the channel's valence edge less the insulator's, and that for electrons is the insulator's conduction edge less the channel's. By our own rule, the glass's valence edge passes over one filled level for every 20 anions, which in oxides usually puts it 0.2 to 0.7 eV under the highest, and with nitrogen can put it further. Its conduction edge passes over up to as many empty levels that are spread over fewer than ten atoms.", "notes_on_the_results": {"known_limit": "Against 12 measured cases on GaN and SiC, ten of this method's conduction edges were within about 0.8 eV, as often high as low. MgO's was about 3 eV too low, and that of an oxide of Al and Ti 1.5 eV too high. So a change in the barrier for electrons between insulators was no better than predicting none. Where our DFT code holds a lanthanide's 4f shell in the core, it uses pslibrary's PAW files with an added f projector. That projector was set by agreement with VASP, so a repeat in VASP isn't wholly independent. "}, "run_times": ["r²SCAN and HSE06 on the channel's crystal in our DFT code (8 atoms): 8 s on 16 vCPUs (Intel Xeon).", "melt, quench and vibrations of the glass with PET-MAD, 6 runs (96 atoms): 1,498 to 1,754 s each on 4 vCPUs (AMD EPYC).", "r²SCAN relaxation of the glass in our DFT code, 6 runs (96 atoms): 163 to 958 s each on 16 vCPUs (AMD EPYC, Intel Xeon).", "levels of the glass in our DFT code, once with HSE06 and twice with dielectric-dependent PBE0, 6 runs (96 atoms): 318 to 675 s each on 16 vCPUs (AMD EPYC, Intel Xeon).", "melt and quench of the insulator on the channel with PET-MAD, 10 runs (268 atoms): 740 to 1,811 s each on 16 vCPUs (AMD EPYC, Intel Xeon).", "r²SCAN relaxation of the stack in our DFT code, 10 runs (364 atoms): 273 to 986 s each on 16 vCPUs (AMD EPYC, Intel Xeon)."]}